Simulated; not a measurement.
{"formula": "Y4Co3C5", "space_group": "C2/m", "property": "magnetocrystalline anisotropy and orbital moments", "method": {"name": "r²SCAN with spin–orbit coupling, in the projected form, by second variation, summed by tetrahedra", "program": "dft", "known_error": "On 20 ferromagnetic metals in our tests, given their measured structures and orders, it had the measured easy direction for 16 and the anisotropy constant within a factor of two for 10, but another order can reverse its sign. r²SCAN has no unique form for spins that can tilt. On 60 random magnets with small cells, in the DFT code but with smearing, older PAW data and coarser k-meshes, the spin–orbit part in its multicollinear form, which we trust less, differed from the projected form's by a median of 21%, and had the other sign for 6. In the projected form, second variation came within 10% of self-consistent runs for 56 of the 58 of those that had both."}, "notes": ["The anisotropy is for 0 K, and includes the dipolar energy. We haven't tested the orbital moments against measurements.", "An element's sites are numbered as they come in the structure.", "The remaining notes are on the crystal's structure and ground state.", "r²SCAN puts the magnetic metals Cr, Fe and Co too low in energy beside many of their compounds, so one that has been made can seem unstable, most of all where that element is among its competing phases.", "r²SCAN can give a metal moments that are too large, or that the real one lacks, and can choose the wrong order."], "caution": "The crystal's structure or ground state is in some doubt; see the notes after the results.", "values": {"anisotropy_constant_MJ_per_m3": 0.13, "anisotropy_energy_meV_per_magnetic_atom": 0.15, "easy_axis": "b", "hard_axis": "[1 0 −0.03]", "direction_is_clear_of_the_k_point_error": true, "spin_magnetisation_T": 0.06, "orbital_moments_μB": {"spins along b": {"Y2": -0.003, "Co1": 0.08, "Co2": 0.006}, "spins along [0.37 0 1]": {"Y2": -0.003, "Co1": 0.039, "Co2": 0.007}}}, "structure": {"cell": {"a": 11.165, "b": 3.713, "c": 9.37, "beta": 114.5}, "sites": [["Y", "4i", 0.1039, 0, 0.395], ["Y", "4i", 0.2552, 0, 0.8323], ["Co", "2a", 0, 0, 0], ["Co", "4i", 0.4566, 0, 0.166], ["C", "2b", 0, 0.5, 0], ["C", "4i", 0.3143, 0, 0.3857], ["C", "4i", 0.3983, 0, 0.3153]], "relaxed_in": "r²SCAN", "starting_structure": "a calculated one from the Alexandria database"}, "ground_state": {"method": "r²SCAN", "program": "dft", "energy_above_hull_meV_per_atom": 57, "magnetic_order": "ferromagnetic", "kind_of_order_is_decided_in_this_method": false}, "notes_on_the_results": {"notes": ["Spin–orbit coupling is added to the collinear state by second variation. In r²SCAN the spin moments within atomic spheres are Y2 −0.03, Co1 1.16, Co2 0.09 μB.", "The easiest direction is b. Spins along [0.37 0 1] cost 0.147 meV per magnetic atom more, and along [1 0 −0.03], the hardest, 0.241. The barrier between the first two is K = 0.134 MJ/m³, to within about 0.001 from the k-points and how they are summed.", "In meV per magnetic atom, the energy along [0.37 0 1] less that along b is made of +0.139 from spin–orbit coupling in second variation with smearing, +0.002 from removing the smearing and +0.006 from the dipolar fields between the atoms (without a sample's shape). Half the change in each element's spin–orbit energy is Y −0.005, Co +0.143, C −0.001. That splits what two elements cause together equally between them, and would add up to the first part if second order were exact.", "Orbital moments are means over a site's atoms, projected on orthogonalised (Löwdin) atomic orbitals, in second variation, and positive where parallel to the atom's spin.", "The anisotropy field 2|K|/M would be 5.4 T and the hardness 6.61, but no field, magnetic hardness or energy product is given as a value where μ₀M is under 0.2 T.", "The dipolar part is summed over the spin density of the run without spin–orbit coupling. It leaves out each atom's field on itself, taking an atom to be all the points that lie nearest to it. With touching spheres as the atoms, it would be +0.004 meV per magnetic atom, in place of +0.006.", "In its projected form, r²SCAN sees the spin density only along the direction that is being tested, so a tilt of the spins away from that direction has no exchange field.", "The finest k-mesh has 1,920 points. The directions' energies are summed on it by tetrahedra, which have no smearing but converge more slowly with the k-mesh. The density, the spin and orbital moments and the elements' shares have a Gaussian smearing of 0.1 eV. The PAW data and the cutoff, of 561 eV, are the defaults of the DFT code.", "The remaining notes are on the crystal's structure and ground state.", "The magnetic order is undecided, since the lowest states are too close to rank with confidence."]}, "run_times": {"this_property": ["r²SCAN single point (12 atoms, 240 k-points, spin-polarised): 27 s on 8 vCPUs (Intel Xeon).", "NumPy and SciPy, dipolar sum over the spin density: 4 s on 8 vCPUs (Intel Xeon).", "r²SCAN single point with force-theorem magnetic anisotropy, continued from the converged state (12 atoms, 240 k-points, 1,920-point k-mesh for the non-self-consistent bands, spin-polarised): 4.5 min on 8 vCPUs (Intel Xeon).", "Together these used 40 vCPU-minutes."]}}